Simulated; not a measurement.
{"formula": "PdPtAuTe4", "space_group": "Imma", "property": "orbital make-up of the electronic states", "method": {"name": "r²SCAN+rVV10, with Löwdin's projections of the states", "program": "our DFT code", "known_error": "In our tests on 61 crystals, our DFT code and VASP agreed within 0.05 eV on a centre and 1 point on a share nine times in ten, but another choice of orbitals often changes a share by 10 to 60% of itself, and typically moves a centre by 0.1 eV, or by 0.3 for an early metal's d and 0.7 for a metal's p."}, "notes": ["Our DFT code projects the states on free atoms' orbitals, made orthogonal by Löwdin's method, and our own script averages over energy, so counts and shares are approximate.", "A shell's centre is the mean energy of the middle 80% of its filled states, over all its element's atoms, and its marks are the means around their 10% and 90% points. Its count includes its share of the bonds, so a formally empty shell has one too.", "Energies are from the Fermi level, and states are counted down to −12 eV, or −17 for Te 5s and Te 5p. A shell may have gaps between its marks, so its centre is a mean and needn't be a level. Weight in a distant band can pull a mark far out, and the centre too.", "Densities of states are of both spins, and are converged to about 5%, except beside narrow peaks and in dips. Those at the Fermi level are averaged over about 0.1 eV, so beside a steep edge they take in its tail.", "The rest of the states lies in shells that aren't named, such as most elements' outer s, or in no orbital, as between the atoms. Most metals' empty p shells aren't projected on, so their neighbours' counts and shares take in part of that weight.", "These states are calculated without spin–orbit coupling, which would split Au 5d, Pt 5d and Te 5p."], "structure": {"cell": {"a": 7.933, "b": 8.066, "c": 11.467}, "sites": [["Pd", "4c", 0.25, 0.25, 0.25], ["Pt", "4a", 0, 0, 0], ["Au", "4e", 0, 0.25, 0.6312], ["Te", "8h", 0, 0.024, 0.2346], ["Te", "8i", 0.226, 0.25, 0.0132]], "relaxed_in": "r²SCAN+rVV10", "starting_structure": "a calculated one from the Alexandria database"}, "values": {"filled_shells": {"Pd 4d": {"electrons_per_atom": 9.1, "centre_eV": -3.87, "lower_mark_eV": -5.5, "upper_mark_eV": -2.3}, "Pt 5d": {"electrons_per_atom": 8.8, "centre_eV": -4.24, "lower_mark_eV": -5.9, "upper_mark_eV": -2.4}, "Au 5d": {"electrons_per_atom": 9.7, "centre_eV": -4.56, "lower_mark_eV": -5.8, "upper_mark_eV": -2.7}, "Te 5s": {"electrons_per_atom": 1.9, "centre_eV": -12.0, "lower_mark_eV": -13.1, "upper_mark_eV": -6.8}, "Te 5p": {"electrons_per_atom": 4.2, "centre_eV": -3.77, "lower_mark_eV": -6.3, "upper_mark_eV": -0.9}}, "states_at_the_fermi_level_per_eV_per_atom": 0.35, "mean_states_per_eV_per_atom_in_ranges_from_the_fermi_level": {"−1.5 to 0 eV": 0.4, "−0.3 to 0 eV": 0.49, "0 to 0.3 eV": 0.39, "0 to 1.5 eV": 0.55}, "shares_at_the_fermi_level_percent": {"Te 5p": 62, "Pd 4d": 13, "Pt 5d": 8, "Te 5s": 5, "Au 5d": 5, "the rest": 8}, "states_at_the_fermi_level_per_eV_per_atom_of_its_element": {"Pd 4d": 0.31, "Pt 5d": 0.19, "Au 5d": 0.12, "Te 5s": 0.031, "Te 5p": 0.39}}, "ground_state": {"method": "r²SCAN+rVV10", "program": "our DFT code", "energy_above_hull_meV_per_atom": 67, "magnetic_order": "none"}, "notes_on_the_results": {"notes": ["Within 1.5 eV of the Fermi level the density of states, per eV and atom and averaged over about 0.1 eV, is highest (0.68) at +0.65 eV. Within 1.5 eV of the Fermi level it is lowest (0.21) at −1.10 eV."]}, "run_times": {"this_property": ["Our DFT code, r²SCAN+rVV10 single point with density of states (14 atoms, 7×7×7 k-mesh, 12×12×12 k-mesh for the density of states): 69 s on 16 vCPUs (AMD EPYC)."]}}